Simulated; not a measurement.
{"material": "amorphous SiO₂/largely crystalline HfO₂ with an oxide layer of 50% Rb and 50% Zr", "family": "dipole layers between amorphous silica and largely crystalline hafnia", "design": {"dopant": "Rb", "codopant": "Zr", "share": 50}, "added_cations_1e14_per_cm2": {"Rb": 3.63, "Zr": 3.63}, "method": "Learned potentials made this structure. NEP89 quenched the two films, and PET-MAD relaxed them, and then, with every mass set to 25 u, melted the middle of the stack at 5000 K, held it at 3200 K for 4.5 ps, cooled it to 1400 K in 9 ps and then to 100 K, and relaxed it. r²SCAN at 500 eV (PAW, Γ point, dipole correction) then relaxed it for up to 12 steps, towards 0.12 eV/Å. Atoms tagged 0 stayed where the potentials put them, and those tagged 2 moved as one body. The undoped stacks' and crystalline oxides' values were calculated beforehand in the DFT code, with the same PAW files. A threshold shift is the vacuum step of a blank, which is the same stack with a layer of HfO₂, less this stack's.", "check_against_measurements": "This method missed its check: for six elements, differences between mean shifts were 0.32 V off, where 0.25 was allowed and predicting no change gives 0.44. That supports a large change's direction, and not its size. The other quantities are unchecked. No measured shift was compared for Rb. No measured shift was compared for Zr.", "limits": "There is no silicon channel, gate metal or fixed charge, and the layer was put at the interface by hand. The potentials have no explicit long-range electrostatics. PET-MAD's energies favour large dipoles more than r²SCAN's do, so it probably exaggerates differences between layers. The slab's free faces can set its gap. The melt's height is fixed by an assumed volume for each oxide, which the added thickness mostly repeats.", "note": "This is one small glass. Its step scatters from glass to glass by 0.6 to 1.2 V, depending on the layer, so only the mean of many is a prediction. A state's shares are as the DFT code divides it among the atoms, and another division would give other shares.", "zero_of_the_shifts": "The blank only adds HfO₂ to HfO₂, which should shift nothing, yet its vacuum step lies 0.26 ± 0.05 V from that of the stack with no layer, for an unknown cause. So the zero of these shifts is unsure by about that much, and those from the blank were mostly more negative than the measured ones.", "threshold_shift_of_all_cells_V": {"mean": -1.13, "standard_error": 0.084, "cells": 127, "mean_from_the_stack_with_no_layer": -0.869}, "r2SCAN": {"vacuum_step_hafnia_less_silica_eV": -1.521, "slab_gap_eV": 3.884, "highest_filled_state_shares": {"O": 0.94, "Si": 0.05, "Hf": 0.0, "Zr": 0.0, "Rb": 0.01}, "lowest_empty_state_shares": {"O": 0.39, "Si": 0.0, "Hf": 0.59, "Zr": 0.02, "Rb": 0.0}, "threshold_shift_V": -0.341, "largest_force_left_eV_per_angstrom": 0.119, "dopants": {"Rb": {"effective_coordination_number": 5.48, "oxygen_bond_angstrom": 2.965, "share_of_its_oxygens_on_Si": 0.79, "share_of_its_oxygens_on_Hf": 0.26}, "Zr": {"effective_coordination_number": 4.45, "oxygen_bond_angstrom": 2.035, "share_of_its_oxygens_on_Si": 0.5, "share_of_its_oxygens_on_Hf": 0.5}}, "Si_O_Si_bridges": 41, "oxygens_on_one_Si": 14, "O_O_bonds": 0}, "structure_from_the_learned_potentials": {"cell_angstrom": [10.5, 10.5, 29.0], "elements": "O O O O Si O Si O O O O O Si O O Si Si Si O Si Si O O O Si O Si O O Si O O O Si O O O O O Si Si O O Si O O O O O Si Si O O O O O O Si Si O Si O O O Si Si O O Si O O Si O Hf Hf O O O O O O O O O O O O Hf O O Hf Hf O O O Hf Hf O O Hf O Hf Hf O Hf Hf Hf Hf O O Hf O Hf O O O O O O O O O O Hf O O O O Hf Hf Hf Hf O O O O Hf O Hf O O Hf O O Zr Rb O Zr O O O Zr O O Rb O O Zr O O Rb Rb", "tags": "010011110010000101000110111100010010000011101100100010111111000110101101212112222211122112221222111211121121112222121111211121222112122222212111111111111111111111", "positions_angstrom": [[7.958, 3.794, 7.49], [6.341, 8.632, 9.822], [5.118, 6.359, 5.19], [9.864, 5.05, 5.939], [2.89, 9.677, 9.419], [0.722, 2.811, 9.553], [2.914, 4.641, 10.844], [5.001, 1.441, 10.766], [9.252, 0.925, 7.641], [0.346, 1.408, 5.508], [1.825, 6.233, 19.282], [6.62, 9.999, 7.504], [1.799, 3.466, 8.452], [5.679, 4.941, 7.278], [5.818, 0.955, 5.331], [1.685, 7.569, 11.127], [1.825, 1.175, 6.186], [6.959, 7.534, 10.834], [1.164, 7.209, 6.396], [4.845, 2.131, 5.881], [5.746, 4.946, 5.646], [6.553, 3.238, 9.541], [8.444, 7.36, 15.976], [1.703, 10.051, 6.191], [0.815, 1.337, 10.235], [5.992, 6.239, 10.709], [7.404, 6.146, 16.334], [9.241, 9.91, 15.504], [5.318, 7.782, 7.519], [0.31, 5.913, 6.971], [3.46, 8.271, 5.845], [2.454, 6.166, 10.699], [8.858, 8.914, 8.67], [5.643, 9.071, 8.453], [2.8, 8.744, 10.739], [2.117, 8.838, 8.27], [7.311, 4.863, 5.181], [4.976, 3.59, 5.129], [1.847, 2.175, 7.474], [2.095, 8.552, 6.671], [9.551, 7.558, 9.266], [3.143, 2.079, 13.386], [7.501, 0.715, 9.64], [9.296, 1.217, 6.012], [7.649, 4.732, 15.596], [3.036, 3.932, 9.371], [4.357, 10.012, 8.771], [9.771, 6.56, 7.996], [8.445, 7.046, 10.354], [6.4, 3.652, 7.962], [5.002, 7.804, 5.919], [8.697, 2.614, 5.435], [0.426, 7.738, 10.064], [8.28, 0.032, 5.462], [10.019, 0.384, 10.025], [1.854, 3.919, 11.847], [4.358, 4.397, 11.524], [8.821, 0.065, 8.939], [6.548, 1.824, 10.425], [1.148, 7.637, 12.597], [6.719, 10.214, 5.866], [3.318, 1.574, 5.608], [5.481, 2.404, 7.391], [7.869, 1.853, 17.892], [1.726, 2.59, 12.762], [8.514, 4.124, 5.993], [2.141, 0.575, 9.72], [6.064, 8.851, 5.242], [8.098, 9.011, 16.081], [6.669, 4.581, 12.778], [1.253, 4.799, 7.703], [5.524, 5.415, 12.0], [6.284, 2.414, 22.047], [8.88, 9.382, 19.725], [7.749, 2.412, 23.44], [2.112, 9.106, 18.705], [10.221, 4.245, 20.236], [1.031, 5.915, 22.05], [1.032, 9.419, 22.047], [1.034, 2.418, 22.057], [9.007, 9.428, 21.849], [3.795, 7.668, 23.806], [5.028, 9.477, 18.253], [10.187, 9.44, 18.119], [1.692, 7.114, 16.597], [6.602, 4.16, 23.869], [3.758, 9.429, 21.85], [0.991, 0.586, 18.37], [4.958, 10.048, 13.219], [3.794, 4.166, 23.816], [5.171, 7.663, 22.34], [7.754, 5.912, 23.438], [7.769, 4.055, 19.719], [1.357, 7.667, 23.859], [9.01, 2.416, 21.857], [5.165, 0.665, 22.339], [5.844, 4.485, 14.6], [6.708, 9.169, 15.256], [5.699, 2.548, 14.466], [10.416, 0.668, 22.342], [5.045, 0.677, 20.217], [6.054, 7.738, 18.55], [3.681, 9.641, 19.756], [6.607, 7.663, 23.865], [3.679, 5.729, 19.745], [6.385, 0.678, 18.396], [7.754, 9.416, 23.436], [4.011, 2.466, 19.658], [10.215, 0.569, 20.146], [1.892, 1.286, 16.666], [2.504, 5.915, 23.436], [6.281, 9.414, 22.05], [2.502, 2.416, 23.444], [9.041, 4.167, 23.813], [4.426, 6.445, 17.989], [1.35, 0.665, 23.868], [2.567, 0.948, 19.574], [4.698, 7.675, 20.17], [1.438, 4.199, 16.597], [7.537, 9.248, 17.722], [9.041, 0.664, 23.814], [10.125, 7.717, 20.163], [4.947, 4.215, 20.245], [8.631, 5.796, 19.728], [6.598, 0.665, 23.865], [3.832, 8.019, 15.052], [3.792, 0.668, 23.812], [1.353, 4.169, 23.871], [10.419, 7.668, 22.337], [8.821, 2.358, 19.618], [0.739, 7.627, 18.265], [10.418, 4.164, 22.345], [7.505, 7.712, 19.931], [9.008, 5.918, 21.853], [9.046, 7.669, 23.806], [3.761, 5.913, 21.853], [2.503, 9.42, 23.434], [3.759, 2.42, 21.858], [5.166, 4.161, 22.344], [0.025, 2.451, 18.376], [6.282, 5.911, 22.054], [0.833, 4.375, 18.507], [2.693, 3.904, 19.142], [7.635, 0.52, 19.979], [2.403, 2.897, 15.572], [8.902, 10.13, 12.607], [9.959, 5.899, 18.166], [5.15, 1.439, 12.807], [0.936, 2.938, 14.142], [5.001, 2.063, 18.03], [5.907, 6.5, 15.735], [3.508, 6.464, 16.113], [6.97, 8.048, 12.361], [7.258, 6.148, 17.959], [1.556, 9.47, 14.588], [4.954, 6.28, 13.264], [0.92, 1.487, 11.872], [5.512, 8.291, 13.937], [7.073, 1.814, 11.978], [3.854, 4.534, 15.361], [9.758, 5.854, 13.416], [8.85, 2.192, 15.385]]}, "structure_after_r2SCAN": {"cell_angstrom": [10.5, 10.5, 29.0], "elements": "O O O O Si O Si O O O O O Si O O Si Si Si O Si Si O O O Si O Si O O Si O O O Si O O O O O Si Si O O Si O O O O O Si Si O O O O O O Si Si O Si O O O Si Si O O Si O O Si O Hf Hf O O O O O O O O O O O O Hf O O Hf Hf O O O Hf Hf O O Hf O Hf Hf O Hf Hf Hf Hf O O Hf O Hf O O O O O O O O O O Hf O O O O Hf Hf Hf Hf O O O O Hf O Hf O O Hf O O Zr Rb O Zr O O O Zr O O Rb O O Zr O O Rb Rb", "tags": "010011110010000101000110111100010010000011101100100010111111000110101101212112222211122112221222111211121121112222121111211121222112122222212111111111111111111111", "positions_angstrom": [[7.958, 3.794, 7.49], [6.364, 8.658, 9.816], [5.118, 6.359, 5.19], [9.864, 5.05, 5.939], [2.892, 9.683, 9.41], [0.724, 2.818, 9.555], [2.961, 4.666, 10.79], [5.07, 1.454, 10.767], [9.252, 0.925, 7.641], [0.346, 1.408, 5.508], [2.105, 6.293, 19.158], [6.62, 9.999, 7.504], [1.799, 3.466, 8.452], [5.679, 4.941, 7.278], [5.818, 0.955, 5.331], [1.716, 7.559, 11.092], [1.825, 1.175, 6.186], [6.985, 7.53, 10.786], [1.164, 7.209, 6.396], [4.845, 2.131, 5.881], [5.746, 4.946, 5.646], [6.572, 3.266, 9.538], [8.743, 7.469, 15.849], [1.703, 10.051, 6.191], [0.839, 1.342, 10.23], [5.979, 6.271, 10.662], [7.704, 6.251, 16.179], [9.528, 10.032, 15.406], [5.318, 7.782, 7.519], [0.31, 5.913, 6.971], [3.46, 8.271, 5.845], [2.496, 6.183, 10.597], [8.858, 8.914, 8.67], [5.643, 9.071, 8.453], [2.807, 8.762, 10.736], [2.117, 8.838, 8.27], [7.311, 4.863, 5.181], [4.976, 3.59, 5.129], [1.847, 2.175, 7.474], [2.095, 8.552, 6.671], [9.564, 7.562, 9.252], [3.266, 2.121, 13.304], [7.528, 0.724, 9.623], [9.296, 1.217, 6.012], [7.926, 4.836, 15.433], [3.065, 3.915, 9.338], [4.357, 10.012, 8.771], [9.771, 6.56, 7.996], [8.45, 7.002, 10.3], [6.4, 3.652, 7.962], [5.002, 7.804, 5.919], [8.697, 2.614, 5.435], [0.429, 7.744, 10.064], [8.28, 0.032, 5.462], [10.048, 0.384, 10.022], [1.903, 3.941, 11.792], [4.39, 4.434, 11.499], [8.842, 0.066, 8.938], [6.606, 1.85, 10.404], [1.215, 7.559, 12.574], [6.719, 10.214, 5.866], [3.318, 1.574, 5.608], [5.481, 2.404, 7.391], [8.124, 1.965, 17.767], [1.824, 2.616, 12.717], [8.514, 4.124, 5.993], [2.161, 0.591, 9.697], [6.064, 8.851, 5.242], [8.39, 9.113, 15.962], [6.762, 4.602, 12.66], [1.253, 4.799, 7.703], [5.565, 5.44, 11.964], [6.562, 2.489, 21.902], [9.154, 9.458, 19.59], [8.027, 2.487, 23.294], [2.39, 9.17, 18.595], [10.496, 4.308, 20.093], [1.309, 5.99, 21.905], [1.31, 9.494, 21.901], [1.312, 2.493, 21.911], [9.285, 9.503, 21.704], [4.073, 7.743, 23.66], [5.312, 9.548, 18.112], [10.464, 9.508, 17.99], [1.928, 7.17, 16.482], [6.879, 4.235, 23.724], [4.036, 9.504, 21.705], [1.273, 0.645, 18.255], [5.14, 10.09, 13.216], [4.072, 4.241, 23.671], [5.449, 7.738, 22.195], [8.032, 5.986, 23.293], [8.048, 4.142, 19.594], [1.634, 7.742, 23.714], [9.288, 2.49, 21.712], [5.443, 0.74, 22.194], [6.072, 4.534, 14.535], [7.005, 9.283, 15.129], [5.85, 2.607, 14.425], [10.693, 0.742, 22.196], [5.339, 0.758, 20.07], [6.326, 7.806, 18.397], [3.97, 9.718, 19.611], [6.885, 7.737, 23.72], [3.96, 5.799, 19.601], [6.657, 0.761, 18.255], [8.032, 9.491, 23.29], [4.287, 2.546, 19.511], [10.504, 0.64, 20.014], [2.195, 1.352, 16.569], [2.782, 5.99, 23.29], [6.559, 9.489, 21.905], [2.78, 2.491, 23.299], [9.319, 4.241, 23.668], [4.697, 6.514, 17.846], [1.628, 0.74, 23.723], [2.859, 1.014, 19.436], [4.989, 7.743, 20.026], [1.698, 4.268, 16.47], [7.821, 9.337, 17.589], [9.319, 0.739, 23.669], [10.4, 7.786, 20.026], [5.222, 4.285, 20.104], [8.91, 5.876, 19.584], [6.876, 0.74, 23.72], [4.047, 8.117, 15.005], [4.07, 0.742, 23.667], [1.631, 4.244, 23.725], [10.697, 7.742, 22.192], [9.104, 2.444, 19.477], [1.012, 7.694, 18.151], [10.696, 4.239, 22.2], [7.778, 7.79, 19.782], [9.286, 5.992, 21.708], [9.324, 7.744, 23.661], [4.039, 5.987, 21.708], [2.78, 9.494, 23.289], [4.036, 2.494, 21.713], [5.444, 4.236, 22.199], [0.304, 2.512, 18.242], [6.56, 5.985, 21.908], [1.115, 4.442, 18.367], [2.982, 3.978, 18.983], [7.922, 0.6, 19.834], [2.671, 2.952, 15.466], [8.972, 10.15, 12.598], [10.243, 5.969, 18.031], [5.281, 1.478, 12.79], [1.101, 2.982, 14.116], [5.261, 2.132, 17.88], [6.204, 6.634, 15.604], [3.725, 6.52, 16.003], [7.078, 8.031, 12.309], [7.546, 6.222, 17.802], [1.749, 9.497, 14.426], [5.06, 6.284, 13.263], [0.987, 1.5, 11.866], [5.732, 8.337, 13.922], [7.176, 1.866, 11.938], [4.122, 4.582, 15.329], [9.783, 5.657, 12.98], [9.148, 2.292, 15.314]]}, "run_times": ["melt and quench of 2 cells with the learned potential PET-MAD, 64 runs (162 atoms): 2,123 to 4,220 s each on 4 vCPUs (AMD EPYC, Intel Xeon).", "r²SCAN relaxation, 127 runs (162 atoms): 100 to 1,238 s each on 16 vCPUs (AMD EPYC, Intel Xeon).", "HSE06 single point, 4 runs (162 atoms): 411 to 592 s each on 16 vCPUs (AMD EPYC)."]}